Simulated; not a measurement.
{"formula": "YCo2Ge2", "space_group": "I4/mmm", "property": "Raman spectrum", "method": {"name": "harmonic modes at Γ, from force constants by displacements in r²SCAN", "program": "The DFT code, with our own scripts for the modes and their symmetries", "known_error": "In our tests on 8 metals, half of 23 measured Raman lines were met within 2.1%, but three were 13 to 15% off."}, "notes": ["Only a few kinds of bond are examined in naming a mode's motion, so it may also stretch others.", "The lines' areas aren't calculated.", "The magnetic order has less symmetry than the atoms, and the modes are averaged over its domains, so any splitting that it causes is left out.", "Scattering by magnons is left out.", "The k-points can move a metal's low modes far: in our tests a denser mesh raised one by half in one metal, and made a large imaginary one real in another.", "The remaining notes are on the crystal's structure and ground state.", "r²SCAN can give a metal moments that are too large, or that the real one lacks, and can choose the wrong order."], "caution": "Some of these results are doubtful; see the notes after them.", "values": {"lines_allowed_by_symmetry": 4, "strongest_line_cm-1": null, "strongest_line_percent_of_area": null, "strongest_line_efficiency_1e-9_per_cm_per_sr": null, "total_efficiency_1e-9_per_cm_per_sr": null, "lines": [{"frequency_cm-1": 140, "symmetry": "Eg", "kinetic_energy_and_motion": "Ge 63%, Co 37%"}, {"frequency_cm-1": 205, "symmetry": "B1g", "kinetic_energy_and_motion": "Co 100%"}, {"frequency_cm-1": 242, "symmetry": "A1g", "kinetic_energy_and_motion": "Ge 100%"}, {"frequency_cm-1": 295, "symmetry": "Eg", "kinetic_energy_and_motion": "Co 63%, Ge 37%; stretches Co–Ge"}], "optical_modes_by_where_symmetry_allows_them": {"Raman": "A1g + B1g + 2Eg", "infrared": "2A2u + 2Eu"}}, "structure": {"cell": {"a": 4.003, "c": 9.853}, "sites": [["Y", "2a", 0, 0, 0], ["Co", "4d", 0, 0.5, 0.25], ["Ge", "4e", 0, 0, 0.3694]], "relaxed_in": "r²SCAN", "starting_structure": "a calculated one from the Materials Project"}, "ground_state": {"method": "r²SCAN", "program": "dft", "energy_above_hull_meV_per_atom": 0, "magnetic_order": "antiferromagnetic"}, "notes_on_the_results": {"notes": ["In r²SCAN the crystal has no gap, so any laser would be in resonance.", "A separate calculation of its harmonic spectrum, by frozen waves, found no imaginary mode at its own wavevectors.", "The remaining notes are on the crystal's structure and ground state.", "In its magnetic order, a distortion strains the crystal by up to 1.1%, which is averaged out in the structure that is given."]}, "run_times": {"this_property": ["r²SCAN finite-difference Γ-point phonons with their ground state (10 atoms, 560 k-points, spin-polarised): 15 min on 16 vCPUs (AMD EPYC)."]}}